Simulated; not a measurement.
{"formula": "BaCa2F6", "space_group": "C2/m", "property": "lattice thermal conductivity", "of": {"temperature_K": 300}, "method": {"name": "the phonons' Boltzmann equation with three-phonon, four-phonon and isotope scattering, and wave-like tunnelling between branches, on forces from r²SCAN", "program": "The DFT code, phono3py 4.13 and FourPhonon 1.3, with our own scripts for the force constants", "known_error": "In our test of r²SCAN near 300 K on 7 crystals with such strongly damped phonons, it was typically a factor of 1.4 from the measured value, and mostly too low."}, "notes": ["The crystal is taken as perfectly ordered, and any mixing of its elements on one kind of site, as in a solid solution, would usually lower the conductivity, and greatly if their masses differ widely.", "The conductivity is a mean over directions, for the perfect lattice as it is at 0 K, whether or not that survives to this temperature.", "The force constants were fitted to the forces in 158 randomly displaced supercells, with Born charges found by perturbation theory with r²SCAN.", "The strongest bonds set the cubic forces' share, which says little of a loosely held atom.", "The carriers' medians are weighted by the heat that each mode carries, and that of the free path needn't be the product of the other two. These medians follow whichever modes still carry the heat, so more scattering can raise them.", "Branches are counted from the lowest at each wavevector.", "The phonons' mesh has 1,050 wavevectors, and a listed mode's share of the heat is that of all its equivalent wavevectors together. The modes nearest Γ also stand for the longer waves that the mesh misses, so their shares, and those of the lowest frequencies, depend on the mesh. The four-phonon rates are sampled at random, so the lifetime and share of a mode that is scattered mostly that way can be far off.", "Tunnelling between branches is in the conductivity, and is left out of the shares of the heat and of the medians.", "An element's sites are numbered in the order in which the structure lists them.", "Wavevectors q are in the reciprocal axes of the conventional cell.", "The remaining notes are on the crystal's structure and ground state.", "The gap of a halide in r²SCAN is typically 25 to 35% too narrow, by our tests."], "caution": "Some of these results are doubtful; see the notes after them.", "values": {"conductivity_W_per_m_K": 1.7, "conductivity_by_axis_W_per_m_K": {"a": 1.2, "b": 2.1, "c": 1.4}, "principal_conductivities_W_per_m_K": [1.2, 1.6, 2.1], "isotopically_pure_conductivity_W_per_m_K": 1.7, "conductivity_in_100_nm_grains_W_per_m_K": 1.4, "conductivity_by_axis_within_one_100_nm_grain_W_per_m_K": {"a": 1.1, "b": 1.8, "c": 1.2}, "frequency_below_which_heat_is_carried_in_100_nm_grains_cm-1": {"50%": 66, "90%": 250}, "percent_of_heat_by_the_lowest_three_branches_in_100_nm_grains": 53, "lattice_thermal_diffusivity_mm2_per_s": 0.87, "isochoric_heat_capacity_MJ_per_m3_K": 1.92, "heat_carriers": {"median_free_path_nm": 8.8, "median_speed_km_per_s": 2.4, "median_lifetime_ps": 3.5, "percent_of_heat_capacity_that_carries_half_the_heat": 0.96}, "frequency_below_which_heat_is_carried_cm-1": {"50%": 40, "90%": 232}, "percent_of_heat_by_frequency_cm-1": {"0 to 50": 54, "50 to 100": 13, "100 to 150": 10, "150 to 200": 9, "200 to 250": 5, "250 to 300": 3, "over 300": 5}, "percent_of_heat_by_branch": {"1": 26, "2": 26, "3": 10, "4": 1, "5": 2, "6": 2, "7 to 27": 32}, "modes_that_carry_the_most_heat": [{"branch": 2, "at": "q = (0, 1/15, 0)", "equivalent_wavevectors": 2, "frequency_cm-1": 14, "speed_km_per_s": 2.6, "lifetime_ps": 100, "percent_of_heat": 3.6}, {"branch": 1, "at": "q = (0, 0, 1/7)", "equivalent_wavevectors": 2, "frequency_cm-1": 17, "speed_km_per_s": 2.6, "lifetime_ps": 66, "percent_of_heat": 3.0}, {"branch": 1, "at": "q = (1/5, 0, 0)", "equivalent_wavevectors": 2, "frequency_cm-1": 13, "speed_km_per_s": 2.5, "lifetime_ps": 68, "percent_of_heat": 2.9}, {"branch": 2, "at": "q = (1/5, 1/15, −1/7)", "equivalent_wavevectors": 4, "frequency_cm-1": 26, "speed_km_per_s": 3.5, "lifetime_ps": 17, "percent_of_heat": 2.3}, {"branch": 2, "at": "q = (1/5, 0, −1/7)", "equivalent_wavevectors": 2, "frequency_cm-1": 16, "speed_km_per_s": 2.8, "lifetime_ps": 45, "percent_of_heat": 2.3}, {"branch": 1, "at": "q = (1/5, 0, −1/7)", "equivalent_wavevectors": 2, "frequency_cm-1": 7, "speed_km_per_s": 1.8, "lifetime_ps": 80, "percent_of_heat": 1.8}, {"branch": 3, "at": "q = (0, 1/15, 0)", "equivalent_wavevectors": 2, "frequency_cm-1": 27, "speed_km_per_s": 5.0, "lifetime_ps": 14, "percent_of_heat": 1.8}, {"branch": 1, "at": "q = (0, 1/15, 1/7)", "equivalent_wavevectors": 4, "frequency_cm-1": 20, "speed_km_per_s": 2.6, "lifetime_ps": 20, "percent_of_heat": 1.4}], "heat_capacity_weighted_anharmonic_linewidth_percent_of_frequency": 7.9, "that_linewidth_without_four_phonon_scattering_percent": 4.9, "cubic_forces_at_classical_thermal_displacements_percent_of_harmonic": 23, "four_phonon_percent_of_heat_carrying_phonons_scattering": 27, "tunnelling_percent_of_conductivity": 21}, "structure": {"cell": {"a": 11.56, "b": 4.328, "c": 7.961, "beta": 119.57}, "sites": [["Ba", "2a", 0, 0, 0], ["Ca", "4i", 0.1757, 0, 0.6037], ["F", "4i", 0.0165, 0, 0.6836], ["F", "4i", 0.2668, 0, 0.3993], ["F", "4i", 0.3519, 0, 0.8931]], "relaxed_in": "r²SCAN", "starting_structure": "a calculated one from the Alexandria database"}, "ground_state": {"method": "r²SCAN", "program": "dft", "energy_above_hull_meV_per_atom": 98, "magnetic_order": "none"}, "notes_on_the_results": {"notes": ["The direction of the lowest principal value lies 17° from a.", "The conductivity would be 39% higher without four-phonon scattering, and unchanged in the relaxation-time approximation.", "Our own correction for the longest sound waves, which phono3py's mesh samples poorly, gives 10% of the conductivity.", "The grains' walls are taken to scatter every phonon. The conductivity in grains includes 0.36 W/(m K) of tunnelling, which was calculated again with the walls' scattering added to the modes' widths. The values by axis within one grain include tunnelling.", "Tunnelling isn't calculated again for the mean values without four-phonon scattering and with one isotope of each element, but is held at 0.36 W/(m K).", "By the fitted force constants, the lowest optical mode at Γ is 59 cm⁻¹, with 59% of its kinetic energy on F (30% on F2 and 23% on F3) and 31% on Ba; and the lowest mode of the waves that double the cell, at q = (1, 0, 1/2), is 16 cm⁻¹, moving the atoms mostly along b, with 47% of its kinetic energy on Ba, 29% on F (12% on F3 and 11% on F2) and 23% on Ca. Under 40 cm⁻¹ the fit can be off by tens of cm⁻¹, and can hide a weak instability. A mode can be low because its atoms are heavy, so these shares needn't show which atom is held most loosely.", "At 300 K its phonons are strongly damped. Heat then also shifts their frequencies, which is left out, and can change the value by a third or more.", "A separate calculation of its harmonic spectrum, by frozen waves, found no imaginary mode at its own wavevectors."]}, "run_times": {"this_property": ["Drawing of randomly displaced supercells: 2 s on 4 vCPUs (AMD EPYC).", "r²SCAN single point, 148 runs: from 8 s (27 atoms, 6 k-points) to 46 s (45 atoms, 6 k-points) on 4 vCPUs, summing to 46 min.", "r²SCAN single point, 14 runs (45 atoms, 2×2×2 k-mesh): 5 to 13 s each on 16 vCPUs, summing to 2.0 min.", "r²SCAN DFPT permittivity and Born charges with their ground state (9 atoms, 60 k-points, further k-points of its own for the field's response): 8 s on 16 vCPUs (AMD EPYC).", "phono3py and FourPhonon, phonon Boltzmann transport with three-phonon scattering and randomly sampled four-phonon processes, after a fit of force constants to given forces (9 atoms, 1,050 three-phonon q-points): 6.2 min on 16 vCPUs (Intel Xeon).", "Together these used 5.3 vCPU-hours."]}}